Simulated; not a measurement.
{"formula": "In7AlAs8", "space_group": "F-43m", "property": "self-trapping of a carrier as a small polaron", "of": {"carrier": "electron"}, "method": {"name": "r²SCAN+rVV10 supercell at one k-point, searched from several distortions in PBEsol, with the carrier's self-interaction avoided by taking its energy from an orbital of the distorted, neutral cell and its forces from a run with a twentieth of it", "program": "VASP 6.6.1, with our DFT code for the permittivities", "known_error": "In 34 cases in oxides and halides, of which only three were free holes, it agreed with measurement on whether a carrier traps itself."}, "notes": ["A starting distortion around a single atom was calculated for In, and for no other element.", "Only a few of the crystal's bonds and sites were distorted, so a trap elsewhere isn't ruled out."], "caution": "The crystal's structure or ground state is in some doubt; see the notes after the results.", "values": {"trapping_energy_eV": 0.0}, "structure": {"cell": {"a": 12.055}, "sites": [["In", "4a", 0, 0, 0], ["In", "24g", 0.0007, 0.25, 0.25], ["Al", "4b", 0.5, 0.5, 0.5], ["As", "16e", 0.3804, 0.3804, 0.3804], ["As", "16e", 0.875, 0.875, 0.875]], "relaxed_in": "r²SCAN+rVV10", "starting_structure": "an ordered model of a disordered alloy, made by putting other elements into a structure from the Materials Project or the Crystallography Open Database and relaxing it with the learned potential PET-OMat"}, "ground_state": {"method": "r²SCAN+rVV10", "program": "our DFT code", "energy_above_hull_meV_per_atom": 8, "magnetic_order": "none"}, "notes_on_the_results": {"notes": ["The supercell has 64 atoms, and its images lie 12.1 Å apart. In that cell, at one mean-value k-point, away from Γ, VASP relaxed three starting distortions with PBEsol, in which none bound the electron, and then the likeliest of them with r²SCAN+rVV10. In r²SCAN+rVV10, at that k-point, the undistorted cell's lowest empty orbital is 48% on In, 45% on As and 7% on Al, counting only what lies within spheres about the atoms, which would miss much of it if it is s-like.", "No self-trapped electron was found. From the likeliest starting structure it spread too far to count as localised in both functionals, even when the forces that it exerts on the atoms were artificially increased. So the trapping energy is given as 0. A large polaron, wider than the cell, isn't ruled out.", "The remaining notes are on the crystal's structure and ground state.", "In r²SCAN+rVV10, a gap as narrow as this crystal's is often half the real one, or less."]}, "run_times": {"this_property": ["Our DFT code, r²SCAN single point, 2 runs (16 atoms): 6 s (3×3×3 k-mesh) and 12 s (5×5×5 k-mesh) on 4 vCPUs (AMD EPYC).", "Our DFT code, r²SCAN single point with band energies (16 atoms, 4×4×4 k-mesh, bands at 32 k-points): 15 s on 16 vCPUs (AMD EPYC).", "Our DFT code, r²SCAN single point with band energies (16 atoms, 4×4×4 k-mesh, bands at 2 k-points): 10 s on 4 vCPUs (AMD EPYC).", "Our DFT code, r²SCAN DFPT permittivity and Born charges with their ground state (16 atoms, 3×3×3 k-mesh): 1.9 min on 16 vCPUs (AMD EPYC).", "Our DFT code, r²SCAN DFPT Γ-point phonons with their ground state (16 atoms, 3×3×3 k-mesh): 11 min on 16 vCPUs (AMD EPYC)."]}}